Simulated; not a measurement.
{"formula": "CuAl6(PO4)4(OH)8·4H2O", "space_group": "P-1", "property": "relaxed structure and formation energy", "method": {"name": "r²SCAN", "program": "dft", "known_error": "On oxides and halides in our tests, it missed measured formation enthalpies by 0.07 eV per atom and volumes by 1% on average. Its competing phases and elements may have used any of our builds. Put on one zero, their energies agreed within 0.13 meV per atom in nine of ten, but about one magnetic run in fifty ended in another state."}, "notes": ["The hull is built from a list of measured and predicted phases of these elements, in the same method. Most of those were relaxed by a learned potential and then loosely by DFT, which in a few left the potential's cell as it was.", "In our tests the cohesive energies of 22 transition metals missed by 0.4 eV per atom on average, and a compound carries its elements' errors in proportion.", "The formation energy leaves out zero-point energy, which matters with so much hydrogen.", "A label such as Al1 counts that element's sites, in the structure's order.", "The relaxed crystal is itself among the listed phases, one from the Materials Project.", "r²SCAN can choose the wrong magnetic order, or give one to a crystal that really has none."], "caution": "Some of these results are doubtful; see the notes after them.", "structure": {"cell": {"a": 7.402, "b": 7.626, "c": 9.889, "alpha": 68.33, "beta": 69.67, "gamma": 65.17}, "sites": [["Cu", "1a", 0, 0, 0], ["Al", "2i", 0.2449, 0.5018, 0.2429], ["Al", "2i", 0.244, 0.8154, 0.7261], ["Al", "2i", 0.2866, 0.1748, 0.7516], ["H", "2i", 0.0132, 0.6577, 0.0832], ["H", "2i", 0.1298, 0.9347, 0.2602], ["H", "2i", 0.1747, 0.1642, 0.5438], ["H", "2i", 0.146, 0.1523, 0.1785], ["H", "2i", 0.3455, 0.8149, 0.9506], ["H", "2i", 0.3505, 0.8831, 0.4072], ["H", "2i", 0.4056, 0.084, 0.3317], ["H", "2i", 0.4298, 0.3006, 0.429], ["P", "2i", 0.1598, 0.6127, 0.5406], ["P", "2i", 0.3497, 0.3853, 0.9435], ["O", "2i", 0.012, 0.7207, 0.153], ["O", "2i", 0.062, 0.0689, 0.2027], ["O", "2i", 0.0657, 0.3649, 0.3869], ["O", "2i", 0.1983, 0.6561, 0.3703], ["O", "2i", 0.2148, 0.5896, 0.8664], ["O", "2i", 0.2141, 0.7716, 0.5651], ["O", "2i", 0.2348, 0.0752, 0.6279], ["O", "2i", 0.2645, 0.9142, 0.8769], ["O", "2i", 0.2713, 0.3558, 0.1137], ["O", "2i", 0.2993, 0.4027, 0.6045], ["O", "2i", 0.3293, 0.2202, 0.9045], ["O", "2i", 0.4238, 0.6322, 0.0982], ["O", "2i", 0.4251, 0.9567, 0.3155], ["O", "2i", 0.4648, 0.2918, 0.3268]], "relaxed_in": "r²SCAN", "before_relaxation": {"source": "a measured one from the Crystallography Open Database", "space_group": "P-1", "cell": {"a": 7.424, "b": 7.629, "c": 9.91, "alpha": 68.61, "beta": 69.71, "gamma": 65.08}, "sites": [["Cu", "1a", 0, 0, 0], ["Al", "2i", 0.2448, 0.5023, 0.2438], ["Al", "2i", 0.248, 0.8138, 0.7264], ["Al", "2i", 0.2843, 0.1766, 0.7521], ["H", "2i", 0.02, 0.65, 0.1], ["H", "2i", 0.1333, 0.9667, 0.2467], ["H", "2i", 0.1433, 0.1667, 0.5933], ["H", "2i", 0.15, 0.1567, 0.15], ["H", "2i", 0.35, 0.8567, 0.9], ["H", "2i", 0.3667, 0.8567, 0.41], ["H", "2i", 0.3933, 0.0833, 0.29], ["H", "2i", 0.45, 0.2676, 0.4233], ["P", "2i", 0.1577, 0.6134, 0.543], ["P", "2i", 0.3504, 0.3867, 0.9429], ["O", "2i", 0.0143, 0.7193, 0.1529], ["O", "2i", 0.0663, 0.0639, 0.1973], ["O", "2i", 0.0675, 0.3633, 0.3841], ["O", "2i", 0.1942, 0.6565, 0.3738], ["O", "2i", 0.2134, 0.5933, 0.8681], ["O", "2i", 0.2136, 0.7719, 0.5677], ["O", "2i", 0.2375, 0.0739, 0.6287], ["O", "2i", 0.2666, 0.9143, 0.8757], ["O", "2i", 0.2752, 0.3554, 0.1129], ["O", "2i", 0.2978, 0.4016, 0.606], ["O", "2i", 0.3249, 0.2227, 0.9049], ["O", "2i", 0.4221, 0.634, 0.1013], ["O", "2i", 0.4244, 0.9533, 0.3145], ["O", "2i", 0.463, 0.295, 0.3277]]}}, "values": {"formation_energy_eV_per_atom": -2.058, "energy_above_hull_meV_per_atom": 0, "cohesive_energy_eV_per_atom": 4.89, "band_gap_eV": 1.97, "gap_is_direct": true, "least_direct_gap_eV": 1.97, "density_g_per_cm3": 2.95, "volume_Å3_per_atom": 8.33, "magnetic_order": "ferromagnetic", "kind_of_order_is_decided_in_this_method": false, "net_moment_μB_per_formula_unit": 1.0, "dimensions_of_bonding": 3, "is_polar": false, "nearest_neighbours_Å": {"H–O": 0.97, "P–O": 1.52, "Al–O": 1.81, "Cu–O": 1.9}, "neighbours": {"Cu": "6 O (2 at 1.90, 2 at 2.09 and 2 at 2.47 Å) [CuO₆ octahedron, uneven bonds, angles 76 to 104°]", "Al1, Al2 and Al3": "6 O at 1.81 to 2.02 Å [AlO₆ octahedron, uneven bonds, angles 76 to 101°]", "H1": "1 O at 0.97 Å, facing 1 O at 2.25 Å (O–H···O 137°)", "H2, H3, H4, H7 and H8": "1 O at 0.97 to 0.99 Å, facing 1 O at 1.79 to 1.94 Å (O–H···O 159 to 172°)", "H5 and H6": "1 O at 0.99 Å, facing 1 O at 1.68 Å (O–H···O 164 to 177°)", "P1 and P2": "4 O at 1.52 to 1.54 Å", "O1 and O8": "1 H at 0.97 to 0.99 Å, 2 Al at 1.96 to 2.02 Å and 1 Cu at 1.90 to 2.09 Å", "O2": "2 H at 0.98 Å (108° apart), 1 Al at 2.02 Å and 1 Cu at 2.47 Å (Al–O–Cu 88°)", "O3, O4, O5, O6, O9, O10, O11 and O12": "1 P at 1.52 to 1.54 Å and 1 Al at 1.81 to 1.90 Å (P–O–Al 132 to 144°)", "O7 and O14": "1 H at 0.97 Å and 2 Al at 1.84 to 1.92 Å (Al–O–Al 108 to 139°)", "O13": "2 H at 0.99 Å (108° apart) and 1 Al at 1.93 Å"}, "shortest_distances_of_other_pairs_Å": {"Cu–Al": 2.94, "Al–Al": 2.99}, "lowest_mixture_of_other_formulas": [{"formula": "Al2(PO4)(OH)3", "space_group": "C2/m", "share_of_atoms": 0.473, "formation_energy_eV_per_atom": -2.349, "structure_is_from": "the Materials Project"}, {"formula": "AlPO4·2H2O", "space_group": "P2_1/c", "share_of_atoms": 0.436, "formation_energy_eV_per_atom": -1.968, "structure_is_from": "the Materials Project"}, {"formula": "H2O", "space_group": "Cmc2_1", "share_of_atoms": 0.054, "formation_energy_eV_per_atom": -1.045, "structure_is_from": "the Materials Project"}, {"formula": "CuO", "space_group": "C2/c", "share_of_atoms": 0.036, "formation_energy_eV_per_atom": -0.771, "structure_is_from": "the Materials Project"}], "energy_above_that_mixture_meV_per_atom": -4}, "measured": ["The calculation began from the structure of COD 9008099 (Zeitschrift für Kristallographie, 1965, doi:10.1524/zkri.1965.121.2-4.87).", "Measured: density 2.927 g/cm³ (turquoise, X-ray density).", "Measured: density 2.7 g/cm³ (turquoise).", "Measured: density 2.9 g/cm³ (turquoise)."], "notes_on_the_results": {"notes": ["DFT reaches this structure both by itself and after a learned potential has taken the relaxation's first steps. No distortion of lower symmetry was looked for, except any that an order of spins or orbitals brings, so the crystal may be unstable against one.", "Through its 6 O, Cu shares edges with 4 Al, and corners with 2 Al. Through its 6 O, Al1 shares corners with 1 Cu, 2 Al (Al–O–Al 130 to 139°) and 4 P. Through their 6 O, Al2 and Al3 each share edges with 1 Cu and 1 Al, and corners with 1 Al (Al–O–Al 130 to 139°) and 2 P. Through its 4 O, each P shares corners with 4 Al.", "The formation energy is relative to fcc Cu, fcc Al, H₂ molecules, black P (measured enthalpies usually start from red P or else from white P, which lies higher) and O₂ molecules.", "Learned potentials relaxed some other structures of this formula and put them higher, and DFT didn't calculate them, so one may still be lower.", "The magnetic order is undecided, since the lowest states are too close to rank with confidence. The spins lie 7.4 Å or more apart and hardly couple, so they would be paramagnetic at all but the lowest temperatures.", "The band gap is direct, at a point near k = (0.4, −0.13, 0.16). Both edges of the gap belong to the minority spin. The valence bands are as high at the zone-boundary point k = (0.5, 0, 0), to within 0.01 eV. The conduction bands are as low at the zone-boundary point k = (0.5, 0, 0.5), to within 0.01 eV. Here k is in the reciprocal axes of the conventional cell.", "Without a U, the gap in r²SCAN of a compound with moments on an open d shell can be several times too narrow."]}, "run_times": {"relaxation_and_ground_state": ["The learned potential PET-MAD, first guess at the structure, which DFT may not use (55 atoms): 38 s on 4 vCPUs (AMD EPYC).", "r²SCAN single point, 20 runs: from 7 s (55 atoms, 18 k-points, light settings) to 99 s (110 atoms, 48 k-points, spin-polarised) on 16 vCPUs, summing to 6.7 min.", "r²SCAN relaxation, 2 runs (55 atoms, spin-polarised): 26 s (18 k-points, 8 steps) and 31 s (3×3×3 k-mesh, 6 steps) on 16 vCPUs (AMD EPYC).", "r²SCAN single point with band energies, 2 runs (55 atoms, 96 k-points, spin-polarised): 64 s (bands at 47 k-points) and 78 s (bands at 93 k-points) on 16 vCPUs (AMD EPYC).", "Together these used 2.7 vCPU-hours."]}}